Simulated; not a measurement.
{"formula": "AgAsSe3F6", "space_group": "C2/m", "property": "electronic permittivity and Born charges", "method": {"name": "HSE06 perturbation theory, with the ions held, on the structure from r²SCAN+rVV10", "program": "dft", "known_error": "In our tests of HSE06 on 19 crystals without moments, the electronic permittivity was typically 2% from the measured one, and at worst 35% too low."}, "notes": ["The indices and the reflectance, at normal incidence, hold well below the gap and above the vibrations, and the polarisability is by Clausius and Mossotti's relation. A single permittivity is a mean over directions, and the single index and the reflectance follow from the mean electronic permittivity. The principal indices are listed lowest first, and the birefringence is their spread.", "Tensors have x along a and y in the plane of a and b, and a Born tensor is that of the atom at its site's listed position, with a row for each direction of the field. An element's sites are numbered in the structure's order.", "The structure's stability wasn't tested in HSE06.", "The remaining notes are on the crystal's structure and ground state.", "r²SCAN+rVV10 puts Cu's and Ag's filled d levels too high, so such a compound's gap is typically 1 to 2 eV too narrow, and can close."], "values": {"electronic_permittivity": 3.41, "refractive_index": 1.85, "principal_refractive_indices": [1.763, 1.829, 1.942], "birefringence": 0.179, "reflectance_below_the_gap": 0.088, "electronic_polarisability_Å3_per_formula_unit": 19.5, "electronic_permittivity_tensor": [[3.76, 0, -0.06], [0, 3.11, 0], [-0.06, 0, 3.35]], "born_charges_e": [{"site": "Ag1", "mean": 1.01, "tensor": [[0.63, 0, -0.11], [0, 0.51, 0], [0.03, 0, 1.88]]}, {"site": "Ag2", "mean": 1.2, "tensor": [[1.24, 0, 0.16], [0, 1.16, 0], [0.19, 0, 1.2]]}, {"site": "As", "mean": 4.71, "tensor": [[4.57, 0, 0.23], [0, 5.2, 0], [-0.18, 0, 4.36]]}, {"site": "Se1", "mean": 0.21, "tensor": [[0.16, 0, -0.01], [0, 0.32, 0], [0.32, 0, 0.15]]}, {"site": "Se2", "mean": 0.27, "tensor": [[0.33, -0.2, 0.02], [-0.01, 0.44, -0.15], [-0.15, -0.21, 0.04]]}, {"site": "F1", "mean": -1.07, "tensor": [[-0.97, -0.19, -0.42], [-0.13, -1.07, -0.16], [-0.3, -0.1, -1.19]]}, {"site": "F2", "mean": -1.03, "tensor": [[-0.84, 0.1, 0.05], [0.23, -1.4, -0.25], [0.11, -0.18, -0.85]]}, {"site": "F3", "mean": -1.18, "tensor": [[-1.36, -0.49, 0.22], [-0.39, -1.15, 0.29], [0.22, 0.27, -1.03]]}]}, "structure": {"cell": {"a": 9.196, "b": 15.287, "c": 5.228, "beta": 92.59}, "sites": [["Ag", "2a", 0, 0, 0], ["Ag", "2d", 0, 0.5, 0.5], ["As", "4g", 0, 0.3244, 0], ["Se", "4i", 0.2249, 0, 0.6195], ["Se", "8j", 0.1099, 0.1184, 0.3949], ["F", "8j", 0.099, 0.3278, 0.2906], ["F", "8j", 0.1123, 0.2445, 0.8837], ["F", "8j", 0.1148, 0.4066, 0.887]], "relaxed_in": "r²SCAN+rVV10", "starting_structure": "a measured one from the Crystallography Open Database"}, "ground_state": {"method": "r²SCAN+rVV10", "program": "dft", "energy_above_hull_meV_per_atom": 0, "magnetic_order": "none"}, "notes_on_the_results": {"notes": ["Light that passes straight through the layers has indices of 1.829 and 1.942, which differ by 0.112."]}, "run_times": {"this_property": ["HSE06 single point (22 atoms, 12 k-points): 20 s on 16 vCPUs (AMD EPYC).", "HSE06 DFPT permittivity and Born charges with their ground state (22 atoms, 12 k-points, further k-points of its own for the field's response): 3.7 min on 16 vCPUs (AMD EPYC).", "Together these used 64 vCPU-minutes."]}}